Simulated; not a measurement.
{"formula": "Cs3Bi2Br9", "space_group": "P-3m1", "property": "point defect", "of": {"defect": "Br vacancy", "site": ["Br", "6i", 0.1638, 0.8362, 0.6593]}, "method": {"name": "HSE06 supercell at one k-point, with the atoms held where r²SCAN+rVV10 left them after a search in PBEsol, and corrected for its size", "program": "VASP 6.6.1, with our DFT code for the band gap and the permittivities, and pydefect 0.10.1 for the correction", "known_error": "Seven anion vacancies' levels were 0.5 eV from measured ones on average."}, "notes": ["In such a compound of Bi, HSE06's gap may be too wide as well as too narrow, and the levels' depths err with it.", "The remaining notes are on the crystal's structure and ground state.", "Without spin–orbit coupling, the gap in r²SCAN+rVV10 of a compound of Pb, Bi or Po can be far wider than the real one, as it is in PbTe and Bi₂Te₃.", "With spin–orbit coupling a gap in r²SCAN+rVV10 is usually too narrow, so it needn't be nearer the real one than the gap without."], "caution": "Some of these results are doubtful; see the notes after them.", "values": {"host_band_gap_eV": 3.13, "stable_charges": [1, 0, -1], "transition_levels": [{"charges": "+1/0", "above_valence_band_eV": 1.96, "below_conduction_band_eV": 1.17}, {"charges": "0/-1", "above_valence_band_eV": 2.87, "below_conduction_band_eV": 0.26}]}, "structure": {"cell": {"a": 7.896, "c": 9.798}, "sites": [["Cs", "1a", 0, 0, 0], ["Cs", "2d", "1/3", "2/3", 0.336], ["Bi", "2d", "1/3", "2/3", 0.8068], ["Br", "3e", 0.5, 0, 0], ["Br", "6i", 0.1638, 0.8362, 0.6593]], "relaxed_in": "r²SCAN+rVV10", "starting_structure": "a measured one from the Crystallography Open Database"}, "ground_state": {"method": "r²SCAN+rVV10", "program": "our DFT code", "energy_above_hull_meV_per_atom": 0, "magnetic_order": "none"}, "notes_on_the_results": {"notes": ["Charges from +1 to −1 were calculated, in a supercell of 56 atoms whose images lie 9.8 Å apart. There, at one mean-value k-point, away from Γ, VASP relaxed six defect structures with PBEsol, and then, with r²SCAN+rVV10, the best at each charge that the defect held. A relaxation stops, often at its first step in the second functional, once it is predicted to gain under 4 meV more in the first or 8 meV in the second, and that gain is counted. One that runs out of steps may have up to 50 meV left. The size correction (after Kumagai and Oba) uses a static permittivity taken as 9.5 to 9.7 by axis. In our DFT code's perturbation theory with r²SCAN a polar vibration is too near zero in frequency to fix the permittivity, and that vibration is taken as real and very soft. Of two sites it is on the one that is lowest at a charge of +1, by 0.06 eV in PBEsol. Its other charges were started only there, and on another site its levels may differ.", "VASP then ran HSE06 on three of the defect's structures and on the perfect cell, with the atoms held. Those are the states that were stable in r²SCAN or might become so, and the hybrid hasn't tested any other charge. The valence-band top is the perfect cell's highest level, moved by r²SCAN's step from its k-point to the true top, and the gap of 3.1 eV is HSE06's by our DFT code. These values leave out spin–orbit coupling, which narrows the ground state's gap by 0.85 eV.", "As the Fermi level rises through the gap, the defect's charge goes from +1 to 0, then −1. (+1/0) lies 1.96 eV above the valence-band top and 1.17 eV below the conduction-band bottom. (0/−1) lies 2.87 eV above the valence-band top and 0.26 eV below the conduction-band bottom.", "Counting from the valence-band top, the study from r²SCAN+rVV10's energies, in the same gap, has (+1/0) at 1.87 eV; (0/−1) at 2.80 eV.", "At a charge of +1, its nearest Bi (at first 2.73 Å away) moves about 0.05 Å outwards. At a charge of 0, with one unpaired electron and 80% of the atoms' spin on one Bi, its nearest Bi (at first 2.73 Å away) moves about 0.35 Å inwards. At a charge of −1, its nearest Bi (at first 2.73 Å away) moves about 0.55 Å inwards.", "Another form of this crystal is 4 meV per atom lower, so this one may be unstable to a distortion that this supercell can't hold."]}, "run_times": {"this_property": ["Our DFT code, r²SCAN single point, 2 runs (14 atoms): 8 s (18 k-points) and 23 s (100 k-points) on 4 vCPUs (AMD EPYC).", "Our DFT code, r²SCAN single point with band energies (14 atoms, 18 k-points, bands at 45 k-points): 11 s on 16 vCPUs (AMD EPYC).", "Our DFT code, r²SCAN single point with band energies (14 atoms, 18 k-points, bands at 15 k-points): 18 s on 4 vCPUs (AMD EPYC).", "Our DFT code, HSE06 single point with band energies (14 atoms, 18 k-points, bands at 2 k-points): 85 s on 16 vCPUs (Intel Xeon).", "Our DFT code, r²SCAN single point with band energies (14 atoms, 36 k-points, bands at 4 k-points): 14 s on 4 vCPUs (Intel Xeon).", "Our DFT code, r²SCAN DFPT Γ-point phonons, permittivity and Born charges with their ground state (14 atoms, 36 k-points, further k-points of its own for the field's response): 56 s on 16 vCPUs (Intel Xeon).", "pydefect, finite-size charge corrections, 7 runs: 2 to 3 s each on 4 vCPUs, summing to 16 s.", "Its runs, timed or not, include those on the perfect crystal, and the semilocal search for the defect's structures."]}}